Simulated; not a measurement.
{"formula": "KOsF6", "space_group": "R-3", "property": "magnetocrystalline anisotropy and orbital moments", "method": {"name": "r²SCAN with spin–orbit coupling", "program": "dft", "known_error": "On insulators with first-row d³ or high-spin d⁵ ions in our tests, it missed the measured anisotropy by up to 0.35 meV per magnetic atom."}, "notes": ["In the calculated order, spins are opposed in all of the Os–Os pairs at 4.94 Å and in none at 6.51 Å. The real crystal's pattern can be another.", "With 4d and 5d ions we have set three insulators against measurements, whose sizes are uncertain by a factor of two or three. For SrRu₂O₆ and NaOsO₃ r²SCAN gave the measured easy axis, but a smaller size, by up to about five times, or fifteen with canting left out. For (NH₄)₂ReF₆, with rubidium standing in for its ammonium, it gave about twice the size that a powder's susceptibility suggests, and the other sign.", "The finest k-mesh has 162 points, with a smearing of 0.05 eV.", "The anisotropy is for 0 K, and includes the dipolar energy.", "The remaining notes are on the crystal's structure and ground state.", "With spin–orbit coupling a gap in r²SCAN is usually too narrow, so it needn't be nearer the real one than the gap without.", "The magnetic orders were compared without spin–orbit coupling, which is strong on Os, and can change which is lowest.", "r²SCAN can choose the wrong magnetic order, or give one to a crystal that really has none."], "caution": "The crystal's structure or ground state is in some doubt; see the notes after the results.", "structure": {"cell": {"a": 7.423, "c": 7.359}, "sites": [["K", "3a", 0, 0, 0], ["Os", "3b", 0, 0, 0.5], ["F", "18f", 0.0627, 0.2284, 0.6529]], "relaxed_in": "r²SCAN", "starting_structure": "a measured one from the Crystallography Open Database"}, "values": {"anisotropy_constant_MJ_per_m3": -8.72, "anisotropy_energy_meV_per_magnetic_atom": -6.4, "easy_plane_at_right_angles_to": "c", "direction_is_clear_of_the_known_error": true}, "ground_state": {"method": "r²SCAN", "program": "dft", "energy_above_hull_meV_per_atom": 0, "magnetic_order": "antiferromagnetic"}, "notes_on_the_results": {"notes": ["The anisotropy is from self-consistent runs with spin–orbit coupling, since second variation fails for it. In r²SCAN, without the coupling, the spin moments within atomic spheres are Os ±1.41, F ±0.12 μB. Without spin–orbit coupling, and on a rough k-mesh, the gap is about 2.3 eV. With the coupling, the narrowest in the self-consistent runs is 1.82 eV.", "The spins lie in the plane at right angles to c. Along c they cost 6.37 meV per magnetic atom more, so K = −8.72 MJ/m³.", "No orbital moments are given, since they come from second variation, which fails for this crystal.", "The remaining notes are on the crystal's structure and ground state.", "Without a U, the gap in r²SCAN of a compound with moments on an open d shell can be several times too narrow."]}, "run_times": {"this_property": ["r²SCAN single point with force-theorem magnetic anisotropy, stopped by an error (16 atoms, 50 k-points, spin-polarised): 20 s on 16 vCPUs (AMD EPYC).", "r²SCAN single point (16 atoms, 50 k-points, spin-polarised): 12 s on 4 vCPUs (AMD EPYC).", "pymatgen, Ewald sums of magnetic dipoles: 1 s on 4 vCPUs (Intel Xeon).", "r²SCAN+SOC single point, 4 runs (16 atoms): from 25 s (50 k-points) to 4.2 min (162 k-points) on 16 vCPUs (AMD EPYC), summing to 6.4 min.", "Together these used 1.8 vCPU-hours."]}}